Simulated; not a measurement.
{"material": "Na on N-terminated diamond(110)", "family": "contacts to diamond", "design": {"semiconductor": "diamond", "face": "(110)", "contact": "Na", "termination": "N"}, "name": "Na on N-terminated diamond(110)", "semiconductor": "diamond", "semiconductor_face": "(110)", "contact": "Na", "contact_structure": "bcc", "contact_space_group": "Im-3m", "spin": "none, so any magnetic order is left out", "terminating_element": "N", "segregated_element": null, "method": "Periodic cells of alternating semiconductor and contact, each with two interfaces and its own orientation of the contact, which takes the strain. The learned potential PET-MAD chose each cell's endings and arrangement. Our DFT code then relaxed all but the semiconductor's middle in r²SCAN (PAW, 480 eV). A barrier joins r²SCAN's Fermi level to the bulk's HSE06 band edges through the electrostatic potential in that middle, with spin–orbit coupling in the valence edge. It and the interface energy are means of the cell's two interfaces. The interface energy is against the bulk semiconductor and the strained contact, whose strain energy is the learned potential's, at the chemical potentials given, which are in the middle of any range that is left free, and against the pure element for any added atoms. That with no reservoir has each cell at the potentials that favour it least, of those that the two crystals allow. A relaxation has settled once its forces are under 0.12 eV/Å and the next step promises under 0.03 eV, or once they are under 0.35 eV/Å and two steps have gained under 0.03 eV.", "check_against_measurements": {"summary": "This method failed its comparison with measurements on such contacts. Against published hole barriers of 38 contacts on bare or terminated diamond, it was 0.62 eV off (root mean square), and 0.31 eV too high on average. The difference between two contacts or terminations was 0.66 eV off, which ties with the 0.67 eV of predicting none. Compounds and interface energies are unchecked. That comparison came before terminated faces were made to keep their order, and a rerun of most of those cases was no better. The calculated gap is 5.30 eV, against a measured 5.47 (as quoted by Baumann and Nemanich, Journal of Applied Physics 83, 2072, 1998). So these values are this method's, and aren't known to be a real contact's.", "properties": {}}, "notes": ["with one cell, the barrier is that of the arrangement found, and another search could give a different one", "every interface is clean and at 0 K; the search lets the outer 3 to 4 Å of each crystal mix, which for a reactive metal can take up most or all of the contact, as that may be only 11 Å thick", "the search is short and can miss the lowest arrangement, and the barriers have no image lowering or band bending", "the k-mesh is shifted to leave out the zone's centre, so states at a band's very edge aren't sampled; a negative barrier means that the Fermi level lies in the band, and its size is rough", "VASP supplied the band edges' small steps from the k-mesh to the true extrema, and the spin–orbit shift", "each face has one terminating atom for each of its outer atoms, and the search favoured arrangements that keep that layer on it under the contact"], "electron_barrier_eV": 2.86, "hole_barrier_eV": 2.44, "hse06_band_gap_eV": 5.3, "interface_energy_J_per_m2": 4.67, "interface_energy_with_no_reservoir_J_per_m2": 4.67, "values_are": "means over the cells", "cells_without_a_result": 0, "barrier_standard_error_eV": 0.17, "barrier_standard_error_is": "from the 0.17 eV by which such a contact's cells usually scatter", "chemical_potentials_against_the_elements_eV": {"C": 0.0, "Na": 0.0}, "cells": [{"contact_face": "(110)", "contact_strains_percent": [3.3, 3.3], "area_angstrom2": 26.9, "formula": "C90N12Na10", "electron_barrier_eV": 2.86, "hole_barrier_eV": 2.44, "interface_energy_J_per_m2": 4.67, "rough_electron_barriers_at_the_semiconductors_upper_and_lower_faces_from_the_field_in_its_middle_eV": [2.75, 2.97], "k_mesh": [6, 4, 1], "largest_force_eV_per_angstrom": 0.312, "relaxation_settled": true, "thickest_mixed_layer_angstrom": 0.0, "contact_atoms": 10, "contact_atoms_over_3.6_angstrom_from_the_semiconductors": 6, "structure_from_the_learned_potential": {"lattice_angstrom": [[2.518, 3.561, 0.0], [-5.035, 3.561, 0.0], [2.675, -0.254, 35.873]], "species": ["Na", "Na", "Na", "Na", "N", "N", "N", "N", "N", "N", "C", "C", "C", "C", "C", "C", "C", "C", "C", "C", "C", "C", "C", "C", "C", "C", "C", "C", "C", "C", "C", "C", "C", "C", "C", "C", "C", "C", "C", "C", "C", "C", "C", "C", "C", "C", "C", "C", "C", "C", "C", "C", "C", "C", "C", "C", "C", "C", "C", "C", "C", "C", "C", "C", "C", "C", "C", "C", "C", "C", "C", "C", "C", "C", "C", "C", "C", "C", "C", "C", "C", "C", "C", "C", "C", "C", "C", "C", "C", "C", "C", "C", "C", "C", "C", "C", "C", "C", "C", "C", "N", "N", "N", "N", "N", "N", "Na", "Na", "Na", "Na", "Na", "Na"], "cartesian_positions_angstrom": [[0.888, 4.297, -15.559], [-2.832, 4.342, -15.55], [-0.311, 2.187, -12.465], [-1.229, 6.164, -12.395], [-2.251, 3.428, -10.709], [-4.052, 4.583, -10.716], [-1.23, 4.388, -10.642], [-0.043, 0.059, -10.639], [1.216, 4.445, -10.6], [0.045, 3.571, -10.595], [-1.254, 5.349, -9.466], [-2.539, 6.227, -9.468], [-2.472, 2.676, -9.464], [1.212, 1.766, -9.467], [-0.01, 2.681, -9.4], [-1.26, 1.762, -9.399], [-3.782, 4.44, -8.199], [-2.511, 3.564, -8.202], [-1.26, 4.471, -8.18], [-2.523, 7.102, -8.178], [-0.01, 3.563, -8.156], [1.258, 4.442, -8.155], [-3.78, 5.334, -6.923], [-1.257, 5.35, -6.922], [-2.514, 2.674, -6.924], [-2.52, 6.226, -6.918], [-1.255, 1.782, -6.907], [-0.0, 2.672, -6.902], [-2.517, 3.56, -5.664], [-3.774, 4.449, -5.662], [-0.002, 0.004, -5.663], [-1.259, 4.451, -5.666], [-1.257, 0.896, -5.652], [0.004, 3.564, -5.651], [-2.522, 2.67, -4.405], [-2.516, 6.234, -4.408], [0.002, 2.672, -4.399], [1.261, 1.783, -4.404], [-1.259, 1.786, -4.399], [-1.261, 5.339, -4.404], [-2.518, 3.561, -3.147], [-1.259, 4.451, -3.147], [-2.518, 7.121, -3.147], [-3.777, 4.451, -3.147], [0.0, 3.561, -3.147], [-1.259, 0.89, -3.147], [-1.259, 5.341, -1.888], [-2.518, 2.67, -1.888], [-3.777, 5.341, -1.888], [-2.518, 6.231, -1.888], [-1.259, 1.78, -1.888], [0.0, 2.67, -1.888], [-2.518, 3.561, -0.629], [-1.259, 4.451, -0.629], [-2.518, 7.121, -0.629], [-3.777, 4.451, -0.629], [0.0, 3.561, -0.629], [1.259, 4.451, -0.629], [-1.259, 5.341, 0.629], [-2.518, 2.67, 0.629], [-3.777, 5.341, 0.629], [-2.518, 6.231, 0.629], [-1.259, 1.78, 0.629], [0.0, 2.67, 0.629], [-2.518, 3.561, 1.888], [-1.259, 4.451, 1.888], [-2.518, 7.121, 1.888], [-3.777, 4.451, 1.888], [0.0, 3.561, 1.888], [1.259, 4.451, 1.888], [-1.259, 5.341, 3.147], [-2.518, 2.67, 3.147], [-3.777, 5.341, 3.147], [-2.518, 6.231, 3.147], [-1.259, 1.78, 3.147], [0.0, 2.67, 3.147], [-0.001, 3.558, 4.405], [-2.522, 3.557, 4.406], [1.258, 4.448, 4.403], [-1.262, 4.446, 4.403], [0.0, -0.003, 4.407], [-3.778, 4.452, 4.406], [-1.26, 1.778, 5.66], [-0.002, 2.669, 5.663], [-2.516, 6.232, 5.664], [-2.518, 2.666, 5.66], [-1.261, 5.342, 5.655], [1.261, 1.786, 5.664], [-1.26, 0.894, 6.925], [0.002, 3.557, 6.926], [-2.518, 7.12, 6.927], [-1.256, 4.457, 6.921], [-3.778, 4.454, 6.923], [-2.517, 3.559, 6.92], [-0.003, 2.669, 8.187], [-2.509, 6.234, 8.188], [-1.254, 5.334, 8.189], [-3.772, 5.34, 8.187], [-1.262, 1.771, 8.194], [-2.519, 2.673, 8.182], [-2.515, 3.543, 9.39], [0.001, -0.013, 9.395], [-1.264, 4.461, 9.389], [-3.77, 4.464, 9.389], [-0.008, 3.541, 9.393], [-1.259, 0.893, 9.395], [-1.336, 2.352, 11.443], [-2.642, 5.698, 11.451], [-3.904, 4.009, 14.435], [-0.093, 4.027, 14.44], [-1.416, 2.281, 17.379], [-2.688, 5.824, 17.372]]}, "structure_relaxed_in_r2scan": {"lattice_angstrom": [[2.518, 3.561, 0.0], [-5.035, 3.561, 0.0], [2.692, -0.251, 35.981]], "species": ["Na", "Na", "Na", "Na", "N", "N", "N", "N", "N", "N", "C", "C", "C", "C", "C", "C", "C", "C", "C", "C", "C", "C", "C", "C", "C", "C", "C", "C", "C", "C", "C", "C", "C", "C", "C", "C", "C", "C", "C", "C", "C", "C", "C", "C", "C", "C", "C", "C", "C", "C", "C", "C", "C", "C", "C", "C", "C", "C", "C", "C", "C", "C", "C", "C", "C", "C", "C", "C", "C", "C", "C", "C", "C", "C", "C", "C", "C", "C", "C", "C", "C", "C", "C", "C", "C", "C", "C", "C", "C", "C", "C", "C", "C", "C", "C", "C", "C", "C", "C", "C", "N", "N", "N", "N", "N", "N", "Na", "Na", "Na", "Na", "Na", "Na"], "cartesian_positions_angstrom": [[0.918, 4.278, -15.603], [-2.812, 4.34, -15.562], [-0.369, 2.214, -12.443], [-1.25, 6.212, -12.369], [-2.204, 3.402, -10.749], [-4.087, 4.607, -10.744], [-1.213, 4.388, -10.665], [-0.055, 0.064, -10.648], [1.214, 4.437, -10.594], [0.05, 3.58, -10.588], [-1.25, 5.342, -9.487], [-2.531, 6.226, -9.486], [-2.46, 2.672, -9.491], [1.204, 1.779, -9.49], [-0.004, 2.693, -9.392], [-1.253, 1.758, -9.393], [-3.782, 4.444, -8.216], [-2.514, 3.566, -8.215], [-1.259, 4.473, -8.186], [-2.518, 7.097, -8.186], [-0.007, 3.571, -8.154], [1.267, 4.439, -8.153], [-3.779, 5.336, -6.935], [-1.259, 5.346, -6.924], [-2.516, 2.674, -6.935], [-2.518, 6.223, -6.924], [-1.257, 1.778, -6.911], [-0.003, 2.672, -6.911], [-2.517, 3.561, -5.671], [-3.778, 4.448, -5.672], [-0.002, -0.002, -5.666], [-1.257, 4.45, -5.665], [-1.26, 0.89, -5.656], [0.0, 3.558, -5.656], [-2.518, 2.67, -4.407], [-2.519, 6.229, -4.406], [-0.0, 2.67, -4.401], [1.258, 1.778, -4.409], [-1.258, 1.78, -4.402], [-1.259, 5.341, -4.408], [-2.518, 3.561, -3.147], [-1.259, 4.451, -3.147], [-2.518, 7.121, -3.147], [-3.777, 4.451, -3.147], [0.0, 3.561, -3.147], [-1.259, 0.89, -3.147], [-1.259, 5.341, -1.888], [-2.518, 2.67, -1.888], [-3.777, 5.341, -1.888], [-2.518, 6.231, -1.888], [-1.259, 1.78, -1.888], [0.0, 2.67, -1.888], [-2.518, 3.561, -0.629], [-1.259, 4.451, -0.629], [-2.518, 7.121, -0.629], [-3.777, 4.451, -0.629], [0.0, 3.561, -0.629], [1.259, 4.451, -0.629], [-1.259, 5.341, 0.629], [-2.518, 2.67, 0.629], [-3.777, 5.341, 0.629], [-2.518, 6.231, 0.629], [-1.259, 1.78, 0.629], [0.0, 2.67, 0.629], [-2.518, 3.561, 1.888], [-1.259, 4.451, 1.888], [-2.518, 7.121, 1.888], [-3.777, 4.451, 1.888], [0.0, 3.561, 1.888], [1.259, 4.451, 1.888], [-1.259, 5.341, 3.147], [-2.518, 2.67, 3.147], [-3.777, 5.341, 3.147], [-2.518, 6.231, 3.147], [-1.259, 1.78, 3.147], [0.0, 2.67, 3.147], [0.0, 3.563, 4.405], [-2.518, 3.561, 4.408], [1.259, 4.452, 4.405], [-1.26, 4.451, 4.407], [-0.001, -0.001, 4.405], [-3.778, 4.448, 4.404], [-1.256, 1.782, 5.663], [0.002, 2.674, 5.662], [-2.522, 6.228, 5.663], [-2.518, 2.67, 5.668], [-1.26, 5.34, 5.668], [1.255, 1.776, 5.661], [-1.256, 0.9, 6.922], [0.003, 3.562, 6.923], [-2.52, 7.105, 6.926], [-1.262, 4.446, 6.931], [-3.783, 4.449, 6.922], [-2.517, 3.566, 6.93], [0.001, 2.69, 8.192], [-2.523, 6.207, 8.197], [-1.218, 5.314, 8.202], [-3.785, 5.321, 8.191], [-1.256, 1.798, 8.194], [-2.556, 2.698, 8.201], [-2.794, 3.463, 9.449], [-0.068, -0.004, 9.377], [-0.991, 4.553, 9.453], [-3.779, 4.408, 9.397], [0.002, 3.616, 9.39], [-1.177, 0.891, 9.376], [-1.393, 2.462, 11.154], [-2.404, 5.545, 11.156], [-3.876, 4.016, 14.279], [-0.082, 4.052, 14.313], [-1.379, 2.277, 17.374], [-2.669, 5.833, 17.338]]}}], "run_times": ["structure search with the learned potential PET-MAD (112 atoms): 649 s on 16 vCPUs (AMD EPYC).", "r²SCAN relaxation in our DFT code (112 atoms): 393 s on 16 vCPUs (Intel Xeon).", "r²SCAN single point in our DFT code (112 atoms): 207 s on 16 vCPUs (Intel Xeon)."]}